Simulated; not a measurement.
{"material": "amorphous Sn₄₀Ga₃₆Al₂₄ oxide", "nominal_atomic_percent": {"Al": 8.89, "Ga": 13.33, "O": 62.96, "Sn": 14.81}, "how_its_cells_were_made": "The learned potential PET-MAD-S 1.6 cooled 6 melts of about 99 atoms (starting temperature 3500 to 3900 K) at 77 to 85 K/ps, with its pressure corrected to DFT's, to 45% of their starting temperature, and then to 300 K in a few ps. VASP, in r²SCAN+rVV10 without spin, then relaxed each glass's atoms and volume at 0 K. Springs kept the hot anions from pairing. So fast a quench leaves more disorder than a real glass has, and the composition may really crystallise or unmix.", "cell": "Number 4 of 6. One cell's values scatter about the glass's.", "atoms_in_the_cell": {"Al": 8, "Ga": 14, "O": 63, "Sn": 15}, "structure": {"method": "A learned potential's quench, last relaxed in r²SCAN+rVV10 by our DFT code.", "cubic_cell_side_angstrom": 10.727, "positions_angstrom": {"Al": [[7.99, 7.99, 2.49], [8.55, 1.41, 9.08], [10.53, 4.15, 1.94], [3.68, 5.92, 6.19], [9.58, 10.11, 3.7], [1.54, 0.01, 6.69], [3.3, 0.99, 8.58], [3.05, 0.77, 0.54]], "Ga": [[2.2, 2.93, 2.67], [7.41, 8.89, 5.13], [10.49, 4.01, 8.0], [2.3, 6.21, 3.2], [2.87, 2.75, 5.58], [9.27, 6.45, 10.4], [1.48, 6.3, 0.26], [6.03, 8.26, 9.01], [6.89, 5.21, 9.07], [5.61, 6.38, 3.68], [0.71, 2.54, 10.19], [4.48, 9.95, 6.41], [6.06, 0.42, 10.42], [9.47, 10.29, 6.87]], "O": [[2.02, 1.32, 9.92], [10.61, 6.84, 6.12], [0.66, 2.72, 1.29], [0.64, 7.02, 3.65], [4.09, 6.03, 2.7], [3.17, 6.41, 7.84], [4.77, 8.57, 7.64], [7.66, 1.22, 7.37], [6.84, 1.93, 9.61], [8.29, 9.96, 2.44], [8.76, 3.33, 1.66], [4.83, 0.57, 7.61], [2.46, 10.07, 8.23], [6.96, 9.61, 9.86], [5.65, 4.01, 1.29], [9.45, 10.61, 8.67], [9.88, 2.62, 9.14], [8.69, 0.75, 0.12], [8.64, 6.22, 2.69], [1.32, 4.01, 9.08], [0.61, 9.64, 3.73], [9.04, 8.28, 4.09], [10.58, 5.52, 0.65], [8.68, 7.92, 0.82], [6.34, 6.61, 1.64], [6.85, 4.07, 7.67], [2.94, 5.22, 0.01], [6.57, 7.95, 3.76], [3.45, 2.21, 1.48], [5.69, 2.64, 5.88], [1.5, 2.35, 4.31], [10.68, 0.94, 6.25], [4.59, 7.77, 10.19], [9.73, 1.21, 3.37], [0.06, 9.89, 0.64], [2.81, 10.32, 1.75], [5.32, 5.89, 5.55], [8.33, 2.93, 5.41], [6.19, 1.06, 1.38], [6.57, 4.7, 3.68], [2.52, 1.5, 6.9], [4.09, 2.71, 8.8], [2.14, 7.39, 1.66], [8.55, 10.53, 5.14], [7.1, 6.91, 8.41], [6.85, 1.89, 3.51], [5.13, 5.15, 9.56], [9.57, 7.86, 9.2], [10.1, 4.27, 3.71], [0.39, 9.31, 6.68], [2.75, 9.7, 5.64], [8.2, 8.75, 6.81], [7.87, 5.23, 10.6], [4.27, 0.28, 10.11], [1.48, 7.63, 9.76], [8.2, 5.93, 5.78], [3.28, 4.25, 6.59], [0.22, 3.88, 6.3], [1.61, 4.67, 2.49], [2.76, 6.85, 5.01], [5.99, 10.21, 5.35], [9.41, 5.4, 8.52], [3.84, 3.01, 3.9]], "Sn": [[9.02, 7.03, 7.42], [6.86, 4.4, 5.65], [5.19, 2.49, 2.49], [10.3, 2.55, 4.96], [9.12, 9.5, 10.36], [1.21, 8.21, 5.24], [7.13, 1.25, 5.39], [8.21, 1.3, 1.99], [4.7, 5.97, 0.68], [3.26, 4.53, 8.77], [3.07, 8.23, 8.84], [1.3, 9.16, 1.89], [9.7, 6.14, 4.4], [5.87, 2.28, 7.9], [7.45, 4.83, 1.81]]}}, "density": {"method": "The volume that VASP's r²SCAN+rVV10 gave after the learned potential's quench.", "known_error": "It was 4% from the measured density (root mean square) in 45 oxide glasses and dense films.", "g_per_cm3": 5.35}, "thermal_conductivity": {"method": "Calculated by the harmonic theory of Allen and Feldman, in r²SCAN+rVV10 without spin, by our plane-wave PAW DFT code. That relaxed the cell's atoms again at its volume, to 0.003 eV/Å, and found its force constants by perturbation theory, at 500 eV and Γ. They were interpolated to 4×4×4 wavevectors, with the long-ranged forces of the Born charges. A mode's diffusivity sums its couplings to the others by the heat flux, and we gave that sum's delta function a Gaussian's standard deviation of 1.2 meV, which is four spacings of the lower half of the modes. The modes have Bose–Einstein statistics, and the structure is frozen at every temperature. Anharmonicity, the long free paths of sound waves, any electrons' heat and a film's interfaces are left out.", "known_error": "It usually reads low, and it failed its check on films. For about 55 bulk oxide glasses at room temperature, it gave a median 0.8 of the measured value, and 0.65 to 1.1 for eight in ten. About a quarter of those were measured as diffusivities, which we multiplied by our own heat capacities. For 19 oxide and nitride films the median was 0.8 too, but that range was 0.5 to 1.6, and it predicted the changes between one laboratory's films no better than assuming none. In–Zn and In–Ga–Zn oxides read 0.45 to 0.75, and no oxide of Hf or Zr could be checked. Other temperatures are nearly unchecked, and the cold values can be much lower still, as Si₃N₄'s was at 100 K.", "at_300_k_w_per_m_k": 0.8, "along_x_y_and_z_at_300_k_w_per_m_k": [0.795, 0.791, 0.814], "by_temperature_w_per_m_k": {"100 K": 0.407, "150 K": 0.555, "200 K": 0.664, "250 K": 0.743, "300 K": 0.8, "400 K": 0.873, "500 K": 0.914, "600 K": 0.939}}, "dielectric_response": {"method": "Perturbation theory in r²SCAN+rVV10 by our DFT code, on a shifted 2×2×2 mesh, with the ions' part from the harmonic modes at Γ. One soft mode can dominate that part in a cell.", "known_error": "These weren't themselves checked against measurements. In 356 oxide cells both constants were a median 2% above those of a method in VASP, whose static constant erred by about 25% against measured oxides. That one was 1.6 to 1.8 times too high for five of nine films with much La or Zr, and only 0.4 to 0.6 of the four highest measured constants, those of Nb₂O₅, SrTa₂O₆, LaLuO₃ and a bismuth borate.", "electronic_dielectric_constant": 3.61, "static_dielectric_constant": 10.4, "mean_born_charges_e": {"Al": 2.93, "Ga": 2.96, "O": -1.98, "Sn": 3.98}}, "run_times": ["r²SCAN+rVV10 relaxation, perturbation theory with a field and Allen–Feldman sums in our DFT code (100 atoms): 513 s on 16 vCPUs (AMD EPYC)."]}